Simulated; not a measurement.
{"material": "amorphous BaO on Si", "family": "amorphous insulators on silicon, germanium and other cubic channels", "design": {"channel": "Si", "host": "Ba", "guest": null, "share": 0.3, "nitrogen": 0}, "what": "one periodic stack of amorphous BaO and Si(001), with two interfaces", "formula": "Ba49O65Si88", "method": "A stack is periodic, with two abrupt interfaces on Si(001), and has no native oxide, interlayer, hydrogen or fixed charge. The insulator has just enough extra anions to take the electrons of the faces' cut bonds. The insulator was melted and quenched between the faces by the learned potential PET-MAD, with every mass set to 25 u, under restraints that keep the channel whole, its back bonds free of anions, the anions apart and the film unpolarised. Then r²SCAN relaxed it for up to about eight steps at one k-point, with the channel's inner planes held, and lined up the two sides by the potentials at their atoms. The insulator's edges are medians over 6 cells of the glass alone, which PET-MAD quenched and r²SCAN relaxed. They are from PBE0 with 1/ε∞ of exact exchange, in one snapshot of PET-MAD's zero-point and 300 K vibrations. The channel's edges are HSE06's at r²SCAN's lattice, with the valence edge raised as spin–orbit coupling raises r²SCAN's. The code is our DFT code, but for the channel's lattice and spin–orbit shift and the glass's ε∞, which are VASP's.", "check_against_measurements": {"summary": "This method failed its check, against internal photoemission from one group on 12 channels and photoemission from seven groups on silicon. Between channels, a change in the insulator's conduction edge over the channel's valence edge was 0.68 eV off (root mean square), where 0.5 was allowed and predicting no change gives 0.70. A change of insulator was 0.69 eV off for electrons, against 0.64, and 0.87 for holes, against 0.92. Without silica, both were about twice as far off as predicting no change. Against internal photoemission, the conduction edges of insulators other than silica lay 0.5 eV too low on silicon, on average, and 0.5 eV too high on germanium. Barriers for holes were 0.7 eV too high on average, and Al₂O₃'s and HfO₂'s on silicon 0.9 to 2.3 eV too high. Nine of the alloy channels weren't compared, SiGe among them. The channel's gap, which the barrier for electrons subtracts, is unchecked, as are the density, the permittivity and the bonds.", "properties": {}}, "caveats": ["The potential feels no long-range field, and it sets where the ions near the interface end up, and so the interface's dipole. Melting eight pairs again in r²SCAN moved their mean barriers by up to 0.7 eV, and the standard errors leave that out.", "A stack has a gap if r²SCAN gives it over 0.3 eV at its one k-point. The others are averaged in, and the mean is unsound if they are the majority.", "By our own rule, a cell is partly crystallised if its cations' strongest Bragg peak is over half a perfect crystal's. Glassy ones have 0.15 to 0.4 of it, and some lie between.", "The hybrid's gaps of these glasses can miss those of real films by about 2 eV either way. Silica's is 9.9 eV against a measured 8.9 (Afanas'ev and Stesmans, 2000)."], "this_stack": {"electron_barrier_ev": null, "hole_barrier_ev": null, "r2scan_gap_at_one_k_point_ev": 0.072}, "mean_of_all_stacks": {"electron_barrier_ev": null, "hole_barrier_ev": null, "percent_with_a_gap": 40.0}, "partly_crystallised": false, "strongest_bragg_peak_of_the_cations": 0.407, "mean_atom_of_the_channel_faces": {"bonds_to_insulator_anions": 2.125, "bonds_to_insulator_cations": 0.0, "bonds_along_the_face": 0.0, "share_with_under_four_bonds": 0.0}, "largest_force_left_ev_angstrom": 0.192, "quench_ps": 13.8, "structure_from_learned_potential": {"lattice_angstrom": [[10.88, 0.0, 0.0], [0.0, 10.88, 0.0], [0.0, 0.0, 37.935]], "sites_fractional": [["Si", 0.9951, 0.9745, 0.3534], ["Si", 0.2727, 0.2702, 0.3614], ["Si", 0.9662, 0.4646, 0.3676], ["Si", 0.2679, 0.768, 0.3596], ["Si", 0.4722, 0.9896, 0.3577], ["Si", 0.7979, 0.2943, 0.3682], ["Si", 0.4961, 0.4696, 0.3593], ["Si", 0.7818, 0.7576, 0.3567], ["Si", 0.1244, 0.3817, 0.3272], ["Si", 0.3711, 0.1305, 0.3221], ["Si", 0.1322, 0.8653, 0.3193], ["Si", 0.3825, 0.6225, 0.3254], ["Si", 0.6353, 0.3612, 0.3237], ["Si", 0.8746, 0.1312, 0.3264], ["Si", 0.625, 0.8741, 0.3248], ["Si", 0.8868, 0.6146, 0.3222], ["Si", 0.0033, 0.2523, 0.289], ["Si", 0.2508, 0.0019, 0.2861], ["Si", 0.9994, 0.7457, 0.2855], ["Si", 0.2499, 0.5016, 0.2888], ["Si", 0.5022, 0.2502, 0.2867], ["Si", 0.7508, 0.0037, 0.2887], ["Si", 0.5017, 0.749, 0.2878], ["Si", 0.7482, 0.499, 0.2872], ["Si", 0.125, 0.125, 0.2509], ["Si", 0.375, 0.375, 0.2509], ["Si", 0.125, 0.625, 0.2509], ["Si", 0.375, 0.875, 0.2509], ["Si", 0.625, 0.125, 0.2509], ["Si", 0.875, 0.375, 0.2509], ["Si", 0.625, 0.625, 0.2509], ["Si", 0.875, 0.875, 0.2509], ["Si", 0.0, 0.0, 0.2151], ["Si", 0.25, 0.25, 0.2151], ["Si", 0.0, 0.5, 0.2151], ["Si", 0.25, 0.75, 0.2151], ["Si", 0.5, 0.0, 0.2151], ["Si", 0.75, 0.25, 0.2151], ["Si", 0.5, 0.5, 0.2151], ["Si", 0.75, 0.75, 0.2151], ["Si", 0.125, 0.375, 0.1792], ["Si", 0.375, 0.125, 0.1792], ["Si", 0.125, 0.875, 0.1792], ["Si", 0.375, 0.625, 0.1792], ["Si", 0.625, 0.375, 0.1792], ["Si", 0.875, 0.125, 0.1792], ["Si", 0.625, 0.875, 0.1792], ["Si", 0.875, 0.625, 0.1792], ["Si", 0.0, 0.25, 0.1434], ["Si", 0.25, 0.0, 0.1434], ["Si", 0.0, 0.75, 0.1434], ["Si", 0.25, 0.5, 0.1434], ["Si", 0.5, 0.25, 0.1434], ["Si", 0.75, 0.0, 0.1434], ["Si", 0.5, 0.75, 0.1434], ["Si", 0.75, 0.5, 0.1434], ["Si", 0.125, 0.125, 0.1075], ["Si", 0.375, 0.375, 0.1075], ["Si", 0.125, 0.625, 0.1075], ["Si", 0.375, 0.875, 0.1075], ["Si", 0.625, 0.125, 0.1075], ["Si", 0.875, 0.375, 0.1075], ["Si", 0.625, 0.625, 0.1075], ["Si", 0.875, 0.875, 0.1075], ["Si", 0.0022, 0.9994, 0.0713], ["Si", 0.247, 0.25, 0.0702], ["Si", 0.9994, 0.5019, 0.0705], ["Si", 0.2519, 0.7462, 0.0717], ["Si", 0.4998, 0.0027, 0.0705], ["Si", 0.7529, 0.2436, 0.0724], ["Si", 0.5017, 0.5008, 0.0725], ["Si", 0.7458, 0.7525, 0.0707], ["Si", 0.1243, 0.3783, 0.0331], ["Si", 0.3706, 0.1225, 0.0337], ["Si", 0.1232, 0.8669, 0.0361], ["Si", 0.3854, 0.6297, 0.0357], ["Si", 0.6205, 0.3643, 0.039], ["Si", 0.8786, 0.1244, 0.0346], ["Si", 0.625, 0.8809, 0.0332], ["Si", 0.8676, 0.6243, 0.0347], ["Si", 0.9768, 0.2709, 0.9977], ["Si", 0.263, 0.972, 0.0002], ["Si", 0.9787, 0.7645, 0.9991], ["Si", 0.2771, 0.4895, 0.0011], ["Si", 0.4806, 0.2689, 0.9998], ["Si", 0.7714, 0.9857, 0.9975], ["Si", 0.4855, 0.7738, 0.9965], ["Si", 0.7536, 0.4722, 0.0035], ["O", 0.3768, 0.3778, 0.9914], ["O", 0.2822, 0.6085, 0.724], ["Ba", 0.6816, 0.3263, 0.7459], ["Ba", 0.3993, 0.785, 0.6852], ["O", 0.9591, 0.6587, 0.6969], ["O", 0.9397, 0.02, 0.647], ["Ba", 0.1854, 0.5837, 0.5839], ["Ba", 0.7466, 0.0145, 0.4093], ["Ba", 0.3669, 0.8464, 0.8281], ["Ba", 0.9478, 0.4233, 0.6882], ["Ba", 0.7363, 0.0432, 0.6771], ["O", 0.1431, 0.6412, 0.8022], ["Ba", 0.1279, 0.4261, 0.7656], ["O", 0.6902, 0.7963, 0.5527], ["O", 0.0986, 0.327, 0.4767], ["O", 0.8753, 0.8742, 0.9894], ["O", 0.8694, 0.3795, 0.9914], ["O", 0.6926, 0.1847, 0.8718], ["O", 0.4236, 0.0267, 0.8668], ["Ba", 0.2541, 0.7697, 0.9235], ["O", 0.8103, 0.9587, 0.7348], ["Ba", 0.6144, 0.3266, 0.5358], ["O", 0.7693, 0.8059, 0.876], ["O", 0.8285, 0.0173, 0.4681], ["Ba", 0.4989, 0.2728, 0.4315], ["Ba", 0.6307, 0.9774, 0.8968], ["Ba", 0.1435, 0.0952, 0.8359], ["O", 0.1735, 0.2701, 0.708], ["Ba", 0.152, 0.1167, 0.6559], ["O", 0.6396, 0.5086, 0.5853], ["O", 0.4644, 0.129, 0.4841], ["O", 0.2458, 0.225, 0.4016], ["O", 0.5597, 0.7679, 0.7912], ["Ba", 0.1829, 0.8984, 0.5432], ["Ba", 0.4645, 0.5013, 0.9305], ["Ba", 0.6341, 0.9646, 0.5048], ["O", 0.746, 0.0362, 0.9582], ["O", 0.3667, 0.8832, 0.3689], ["O", 0.5155, 0.0386, 0.3962], ["Ba", 0.482, 0.6236, 0.5052], ["Ba", 0.3459, 0.1505, 0.9213], ["Ba", 0.7018, 0.9777, 0.7927], ["O", 0.498, 0.8132, 0.4663], ["O", 0.5482, 0.5064, 0.3984], ["O", 0.0847, 0.4024, 0.6299], ["O", 0.0525, 0.9854, 0.3928], ["Ba", 0.6466, 0.63, 0.8442], ["O", 0.9105, 0.3329, 0.7524], ["Ba", 0.9169, 0.2462, 0.6054], ["Ba", 0.2733, 0.5075, 0.8483], ["O", 0.8267, 0.4854, 0.8952], ["O", 0.3444, 0.714, 0.5517], ["Ba", 0.8645, 0.9349, 0.5862], ["O", 0.8845, 0.8704, 0.3633], ["O", 0.5333, 0.7313, 0.9585], ["O", 0.6826, 0.4996, 0.9672], ["O", 0.3608, 0.3428, 0.8902], ["Ba", 0.7464, 0.7312, 0.7109], ["Ba", 0.4872, 0.2425, 0.8341], ["O", 0.5569, 0.1419, 0.7712], ["Ba", 0.9931, 0.0, 0.9335], ["O", 0.6218, 0.8354, 0.6596], ["O", 0.202, 0.0107, 0.9633], ["O", 0.0524, 0.0751, 0.5696], ["Ba", 0.065, 0.7885, 0.653], ["Ba", 0.2148, 0.4635, 0.4347], ["Ba", 0.4749, 0.5744, 0.7626], ["O", 0.2198, 0.9319, 0.6881], ["O", 1.0, 0.5381, 0.4039], ["O", 0.017, 0.7208, 0.9599], ["O", 0.7561, 0.7261, 0.3986], ["Ba", 0.1272, 0.7693, 0.7486], ["Ba", 0.8137, 0.6094, 0.5502], ["Ba", 0.3331, 0.1255, 0.7491], ["O", 0.9551, 0.3085, 0.3789], ["O", 0.0056, 0.2311, 0.9574], ["O", 0.7672, 0.1702, 0.5547], ["Ba", 0.274, 0.2403, 0.5102], ["O", 0.529, 0.2326, 0.9611], ["O", 0.7357, 0.2555, 0.4059], ["O", 0.1195, 0.9171, 0.8833], ["O", 0.8076, 0.4514, 0.3674], ["O", 0.7718, 0.2908, 0.6611], ["O", 0.3808, 0.3756, 0.3706], ["O", 0.2492, 0.5508, 0.9633], ["O", 0.6037, 0.5306, 0.7081], ["Ba", 0.0351, 0.173, 0.4307], ["O", 0.3007, 0.6598, 0.6371], ["O", 0.2288, 0.7236, 0.399], ["O", 0.1643, 0.0323, 0.487], ["O", 0.2096, 0.9688, 0.7842], ["O", 0.9279, 0.1129, 0.8113], ["Ba", 0.6081, 0.4271, 0.6471], ["Ba", 0.9899, 0.1076, 0.7495], ["Ba", 0.0083, 0.7737, 0.419], ["Ba", 0.333, 0.9757, 0.4456], ["Ba", 0.7682, 0.4973, 0.435], ["Ba", 0.5277, 0.7298, 0.5975], ["O", 0.3704, 0.871, 0.9884], ["Ba", 0.5187, 0.7359, 0.4068], ["Ba", 0.8287, 0.314, 0.8336], ["O", 0.1325, 0.6144, 0.8881], ["O", 0.7106, 0.4882, 0.4991], ["Ba", 0.0029, 0.747, 0.8512], ["O", 0.2587, 0.2794, 0.7983], ["O", 0.4357, 0.6566, 0.8726], ["O", 0.022, 0.7537, 0.5802], ["Ba", 0.743, 0.2875, 0.931], ["Ba", 0.9515, 0.1509, 0.5124], ["O", 0.6269, 0.4267, 0.8044], ["Ba", 0.0411, 0.4826, 0.9321], ["Ba", 0.7715, 0.6875, 0.934], ["O", 0.3863, 0.4212, 0.4786], ["Ba", 0.2685, 0.4597, 0.6735]]}, "structure_after_r2scan": {"lattice_angstrom": [[10.88, 0.0, 0.0], [0.0, 10.88, 0.0], [0.0, 0.0, 37.935]], "sites_fractional": [["Si", 0.994, 0.9802, 0.3538], ["Si", 0.2727, 0.2722, 0.3604], ["Si", 0.9646, 0.4701, 0.3658], ["Si", 0.2694, 0.7709, 0.3586], ["Si", 0.4734, 0.9927, 0.3573], ["Si", 0.7949, 0.2985, 0.3663], ["Si", 0.4939, 0.4758, 0.3576], ["Si", 0.7783, 0.7644, 0.3564], ["Si", 0.1242, 0.3842, 0.3269], ["Si", 0.3715, 0.1316, 0.3217], ["Si", 0.1297, 0.8687, 0.3198], ["Si", 0.3813, 0.6263, 0.3244], ["Si", 0.6338, 0.3654, 0.3233], ["Si", 0.8748, 0.1345, 0.3262], ["Si", 0.6242, 0.8781, 0.3244], ["Si", 0.8832, 0.6201, 0.3222], ["Si", 0.0039, 0.254, 0.2887], ["Si", 0.2511, 0.002, 0.2861], ["Si", 0.9996, 0.747, 0.2856], ["Si", 0.2503, 0.5015, 0.2884], ["Si", 0.5031, 0.2515, 0.2865], ["Si", 0.753, 0.0053, 0.2885], ["Si", 0.5026, 0.7512, 0.2874], ["Si", 0.7492, 0.5001, 0.2869], ["Si", 0.125, 0.125, 0.2509], ["Si", 0.375, 0.375, 0.2509], ["Si", 0.125, 0.625, 0.2509], ["Si", 0.375, 0.875, 0.2509], ["Si", 0.625, 0.125, 0.2509], ["Si", 0.875, 0.375, 0.2509], ["Si", 0.625, 0.625, 0.2509], ["Si", 0.875, 0.875, 0.2509], ["Si", 0.0, 0.0, 0.2151], ["Si", 0.25, 0.25, 0.2151], ["Si", 0.0, 0.5, 0.2151], ["Si", 0.25, 0.75, 0.2151], ["Si", 0.5, 0.0, 0.2151], ["Si", 0.75, 0.25, 0.2151], ["Si", 0.5, 0.5, 0.2151], ["Si", 0.75, 0.75, 0.2151], ["Si", 0.125, 0.375, 0.1792], ["Si", 0.375, 0.125, 0.1792], ["Si", 0.125, 0.875, 0.1792], ["Si", 0.375, 0.625, 0.1792], ["Si", 0.625, 0.375, 0.1792], ["Si", 0.875, 0.125, 0.1792], ["Si", 0.625, 0.875, 0.1792], ["Si", 0.875, 0.625, 0.1792], ["Si", 0.0, 0.25, 0.1434], ["Si", 0.25, 0.0, 0.1434], ["Si", 0.0, 0.75, 0.1434], ["Si", 0.25, 0.5, 0.1434], ["Si", 0.5, 0.25, 0.1434], ["Si", 0.75, 0.0, 0.1434], ["Si", 0.5, 0.75, 0.1434], ["Si", 0.75, 0.5, 0.1434], ["Si", 0.125, 0.125, 0.1075], ["Si", 0.375, 0.375, 0.1075], ["Si", 0.125, 0.625, 0.1075], ["Si", 0.375, 0.875, 0.1075], ["Si", 0.625, 0.125, 0.1075], ["Si", 0.875, 0.375, 0.1075], ["Si", 0.625, 0.625, 0.1075], ["Si", 0.875, 0.875, 0.1075], ["Si", 0.9997, 0.0014, 0.0716], ["Si", 0.2469, 0.2503, 0.0705], ["Si", 0.9984, 0.5015, 0.0706], ["Si", 0.2509, 0.7477, 0.0722], ["Si", 0.4989, 0.0022, 0.0706], ["Si", 0.7496, 0.2472, 0.0724], ["Si", 0.5012, 0.5012, 0.0722], ["Si", 0.7458, 0.7517, 0.0706], ["Si", 0.1222, 0.3768, 0.0337], ["Si", 0.3696, 0.1229, 0.034], ["Si", 0.1216, 0.8691, 0.0371], ["Si", 0.3817, 0.6296, 0.0362], ["Si", 0.6204, 0.3679, 0.0377], ["Si", 0.8721, 0.1248, 0.0353], ["Si", 0.6203, 0.8767, 0.0334], ["Si", 0.8681, 0.624, 0.0346], ["Si", 0.974, 0.2693, 0.9991], ["Si", 0.2605, 0.9722, 0.0008], ["Si", 0.978, 0.7682, 0.0003], ["Si", 0.2718, 0.4912, 0.0019], ["Si", 0.4762, 0.2708, 0.9999], ["Si", 0.7652, 0.9834, 0.9988], ["Si", 0.4798, 0.7707, 0.9963], ["Si", 0.7555, 0.4751, 0.0018], ["O", 0.3734, 0.381, 0.9919], ["O", 0.2333, 0.5721, 0.7218], ["Ba", 0.65, 0.3272, 0.7501], ["Ba", 0.3719, 0.7321, 0.6831], ["O", 0.9111, 0.649, 0.7102], ["O", 0.8983, 0.9759, 0.6465], ["Ba", 0.2006, 0.597, 0.5858], ["Ba", 0.7474, 0.0207, 0.4107], ["Ba", 0.3375, 0.8513, 0.8254], ["Ba", 0.9121, 0.4164, 0.6954], ["Ba", 0.7078, 0.0299, 0.6785], ["O", 0.1476, 0.658, 0.8005], ["Ba", 0.0936, 0.4496, 0.7689], ["O", 0.6929, 0.8173, 0.5525], ["O", 0.1043, 0.336, 0.4764], ["O", 0.8734, 0.8769, 0.9919], ["O", 0.8723, 0.3816, 0.9904], ["O", 0.6603, 0.1772, 0.8749], ["O", 0.4101, 0.0191, 0.8665], ["Ba", 0.235, 0.7675, 0.9249], ["O", 0.7779, 0.9662, 0.739], ["Ba", 0.6285, 0.356, 0.5367], ["O", 0.759, 0.7925, 0.8749], ["O", 0.8287, 0.0452, 0.4701], ["Ba", 0.503, 0.2795, 0.4284], ["Ba", 0.6126, 0.9565, 0.9008], ["Ba", 0.1207, 0.1106, 0.8387], ["O", 0.1242, 0.2347, 0.702], ["Ba", 0.1113, 0.0587, 0.6534], ["O", 0.6651, 0.5217, 0.586], ["O", 0.4655, 0.1438, 0.4816], ["O", 0.2463, 0.2303, 0.4012], ["O", 0.5328, 0.7568, 0.7883], ["Ba", 0.1926, 0.9215, 0.5508], ["Ba", 0.4644, 0.5117, 0.933], ["Ba", 0.632, 0.9837, 0.5044], ["O", 0.7375, 0.0306, 0.959], ["O", 0.3673, 0.8863, 0.3684], ["O", 0.517, 0.043, 0.3958], ["Ba", 0.488, 0.6456, 0.5063], ["Ba", 0.3353, 0.145, 0.9226], ["Ba", 0.6783, 0.9858, 0.7984], ["O", 0.4974, 0.8307, 0.4664], ["O", 0.546, 0.5126, 0.3967], ["O", 0.0441, 0.4786, 0.6335], ["O", 0.048, 0.9935, 0.3938], ["Ba", 0.618, 0.6364, 0.8414], ["O", 0.8813, 0.3354, 0.7586], ["Ba", 0.8991, 0.287, 0.609], ["Ba", 0.2476, 0.5129, 0.8502], ["O", 0.8439, 0.4369, 0.8938], ["O", 0.3522, 0.7403, 0.5565], ["Ba", 0.8646, 0.9634, 0.5826], ["O", 0.8827, 0.8758, 0.3631], ["O", 0.5196, 0.7263, 0.9575], ["O", 0.6875, 0.5019, 0.9646], ["O", 0.2694, 0.3395, 0.8957], ["Ba", 0.6971, 0.7306, 0.7244], ["Ba", 0.4632, 0.2382, 0.8373], ["O", 0.5274, 0.1463, 0.777], ["Ba", 0.9862, 0.9954, 0.9361], ["O", 0.5918, 0.8169, 0.6657], ["O", 0.2001, 0.0087, 0.9633], ["O", 0.0581, 0.105, 0.5811], ["Ba", 0.9845, 0.7357, 0.6511], ["Ba", 0.2221, 0.4715, 0.4312], ["Ba", 0.4212, 0.5561, 0.7672], ["O", 0.168, 0.8512, 0.6774], ["O", 0.0002, 0.539, 0.4033], ["O", 0.021, 0.7349, 0.9605], ["O", 0.7528, 0.7309, 0.3983], ["Ba", 0.0965, 0.7706, 0.7428], ["Ba", 0.8265, 0.6354, 0.5489], ["Ba", 0.3036, 0.1461, 0.7516], ["O", 0.9542, 0.3123, 0.3762], ["O", 0.0046, 0.221, 0.9596], ["O", 0.7824, 0.2033, 0.5558], ["Ba", 0.2868, 0.2606, 0.5093], ["O", 0.519, 0.235, 0.9604], ["O", 0.7371, 0.2586, 0.4049], ["O", 0.1084, 0.9299, 0.8821], ["O", 0.8055, 0.4563, 0.3673], ["O", 0.7481, 0.2908, 0.6629], ["O", 0.3805, 0.3789, 0.3689], ["O", 0.2441, 0.5522, 0.9637], ["O", 0.5597, 0.5245, 0.7145], ["Ba", 0.0282, 0.1897, 0.4293], ["O", 0.3665, 0.5773, 0.6336], ["O", 0.2332, 0.7228, 0.3983], ["O", 0.1726, 0.0454, 0.4934], ["O", 0.1795, 0.9874, 0.7832], ["O", 0.9045, 0.104, 0.8161], ["Ba", 0.5872, 0.4569, 0.6489], ["Ba", 0.9618, 0.1107, 0.753], ["Ba", 0.0118, 0.7716, 0.4161], ["Ba", 0.3282, 0.9904, 0.4463], ["Ba", 0.7647, 0.5078, 0.433], ["Ba", 0.5407, 0.7394, 0.5994], ["O", 0.3664, 0.8703, 0.9887], ["Ba", 0.5137, 0.7402, 0.4075], ["Ba", 0.8011, 0.3103, 0.8376], ["O", 0.0965, 0.6278, 0.8874], ["O", 0.713, 0.5205, 0.4986], ["Ba", 0.9933, 0.7735, 0.8472], ["O", 0.2442, 0.3053, 0.7967], ["O", 0.4144, 0.6499, 0.8729], ["O", 0.0272, 0.7702, 0.5767], ["Ba", 0.7392, 0.2696, 0.9341], ["Ba", 0.9675, 0.1652, 0.5144], ["O", 0.5916, 0.4262, 0.808], ["Ba", 0.0741, 0.4368, 0.9272], ["Ba", 0.8204, 0.6477, 0.9253], ["O", 0.3917, 0.4441, 0.4776], ["Ba", 0.2286, 0.423, 0.6715]]}, "definitions": "The barrier for holes is the channel's valence edge less the insulator's, and that for electrons is the insulator's conduction edge less the channel's. By our own rule, the glass's valence edge passes over one filled level for every 20 anions, which in oxides usually puts it 0.2 to 0.7 eV under the highest, and with nitrogen can put it further. Its conduction edge passes over up to as many empty levels that are spread over fewer than ten atoms.", "notes_on_the_results": {"why_null": "Most of this design's stacks have no gap, so charge can cross their interfaces and pin the line-up. The mean barriers are left null, as are those of each stack with no gap."}, "run_times": ["r²SCAN and HSE06 on the channel's crystal in our DFT code (8 atoms): 26 s on 16 vCPUs (Intel Xeon).", "melt, quench and vibrations of the glass with PET-MAD, 6 runs (88 atoms): 935 to 1,506 s each on 4 vCPUs (AMD EPYC).", "r²SCAN relaxation of the glass in our DFT code, 6 runs (88 atoms): 201 to 2,735 s each on 16 vCPUs (AMD EPYC, Intel Xeon).", "levels of the glass in our DFT code, once with HSE06 and twice with dielectric-dependent PBE0, 6 runs (88 atoms): 299 to 526 s each on 16 vCPUs (AMD EPYC, Intel Xeon).", "melt and quench of the insulator on the channel with PET-MAD, 10 runs (202 atoms): 509 to 1,329 s each on 16 vCPUs (AMD EPYC, Intel Xeon).", "r²SCAN relaxation of the stack in our DFT code, 10 runs (202 atoms): 204 to 875 s each on 16 vCPUs (AMD EPYC, Intel Xeon)."]}